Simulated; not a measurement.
{"material": "amorphous SiO₂/largely crystalline HfO₂ with an oxide layer of 75% Te and 25% La", "family": "dipole layers between amorphous silica and largely crystalline hafnia", "design": {"dopant": "Te", "codopant": "La", "share": 25}, "added_cations_1e14_per_cm2": {"La": 1.81, "Te": 5.44}, "method": "Learned potentials made this structure. NEP89 quenched the two films, and PET-MAD relaxed them, and then, with every mass set to 25 u, melted the middle of the stack at 5000 K, held it at 3200 K for 4.5 ps, cooled it to 1400 K in 9 ps and then to 100 K, and relaxed it. r²SCAN at 500 eV (PAW, Γ point, dipole correction) then relaxed it for up to 12 steps, towards 0.12 eV/Å. Atoms tagged 0 stayed where the potentials put them, and those tagged 2 moved as one body. The undoped stacks' and crystalline oxides' values were calculated beforehand in the DFT code, with the same PAW files. A threshold shift is the vacuum step of a blank, which is the same stack with a layer of HfO₂, less this stack's.", "check_against_measurements": "This method missed its check: for six elements, differences between mean shifts were 0.32 V off, where 0.25 was allowed and predicting no change gives 0.44. That supports a large change's direction, and not its size. The other quantities are unchecked. No measured shift was compared for Te.", "limits": "There is no silicon channel, gate metal or fixed charge, and the layer was put at the interface by hand. The potentials have no explicit long-range electrostatics. PET-MAD's energies favour large dipoles more than r²SCAN's do, so it probably exaggerates differences between layers. The slab's free faces can set its gap. The melt's height is fixed by an assumed volume for each oxide, which the added thickness mostly repeats.", "note": "This is one small glass. Its step scatters from glass to glass by 0.6 to 1.2 V, depending on the layer, so only the mean of many is a prediction. A state's shares are as the DFT code divides it among the atoms, and another division would give other shares.", "zero_of_the_shifts": "The blank only adds HfO₂ to HfO₂, which should shift nothing, yet its vacuum step lies 0.26 ± 0.05 V from that of the stack with no layer, for an unknown cause. So the zero of these shifts is unsure by about that much, and those from the blank were mostly more negative than the measured ones.", "threshold_shift_of_all_cells_V": {"mean": -0.716, "standard_error": 0.081, "cells": 128, "mean_from_the_stack_with_no_layer": -0.451}, "r2SCAN": {"vacuum_step_hafnia_less_silica_eV": -0.165, "slab_gap_eV": 3.762, "highest_filled_state_shares": {"O": 0.95, "Si": 0.0, "Hf": 0.05, "Te": 0.0, "La": 0.0}, "lowest_empty_state_shares": {"O": 0.42, "Si": 0.0, "Hf": 0.02, "Te": 0.45, "La": 0.11}, "threshold_shift_V": -1.385, "largest_force_left_eV_per_angstrom": 0.086, "dopants": {"La": {"effective_coordination_number": 4.35, "oxygen_bond_angstrom": 2.385, "share_of_its_oxygens_on_Si": 0.18, "share_of_its_oxygens_on_Hf": 0.36}, "Te": {"effective_coordination_number": 3.52, "oxygen_bond_angstrom": 1.937, "share_of_its_oxygens_on_Si": 0.33, "share_of_its_oxygens_on_Hf": 0.43}}, "Si_O_Si_bridges": 44, "oxygens_on_one_Si": 8, "O_O_bonds": 0}, "structure_from_the_learned_potentials": {"cell_angstrom": [10.5, 10.5, 30.0], "elements": "O O Si O O O O O O O Si O O O Si Si O O Si Si O O Si Si O O Si O Si Si O Si Si Si Si Si O Si Si O Si O Si O O O O O Si O O O O O O Si O O O O O O O Si O O Si O O O O O Hf O O Hf O O O O O Hf Hf Hf O Hf O O O O Hf O O O Hf O O Hf Hf O O O O O O O Hf O O O Hf Hf Hf O O O O O O O O Hf O O O Hf Hf Hf O Hf O Hf O O Hf O O O O Hf Hf Hf O O O O O O Te O Te O La O Te O O O O Te O O O La Te Te O", "tags": "01011101001011010000100101111100011100000000010100001111011111011111100021121221221111222221221111221121121221112112212122112112122221121122122111111111111111111111111", "positions_angstrom": [[8.918, 8.432, 8.421], [3.075, 0.774, 12.17], [9.775, 1.052, 7.187], [5.715, 0.618, 11.264], [1.299, 4.483, 12.055], [8.255, 4.108, 17.282], [4.837, 8.443, 8.019], [10.285, 5.259, 14.763], [6.283, 1.078, 8.635], [0.777, 1.049, 6.6], [7.41, 7.375, 12.445], [5.702, 6.305, 5.591], [7.976, 10.096, 10.22], [4.964, 6.658, 10.016], [7.134, 6.383, 6.463], [2.42, 10.151, 11.171], [3.78, 4.45, 5.336], [2.109, 9.531, 5.475], [1.842, 8.138, 6.317], [5.511, 2.351, 7.989], [4.836, 9.957, 13.606], [2.535, 3.349, 7.29], [4.111, 5.93, 5.986], [7.962, 3.829, 10.464], [6.579, 3.515, 7.766], [4.925, 6.698, 17.214], [0.542, 1.422, 9.874], [3.925, 5.031, 11.671], [9.941, 6.622, 14.053], [8.767, 8.657, 10.018], [4.159, 5.885, 7.61], [8.142, 3.76, 7.489], [2.794, 3.078, 8.859], [10.446, 3.59, 11.998], [2.393, 5.162, 11.071], [0.948, 7.723, 11.522], [8.94, 2.442, 6.888], [2.239, 0.499, 6.173], [9.228, 8.556, 6.83], [8.087, 7.658, 6.061], [5.133, 6.892, 8.454], [8.111, 5.044, 6.464], [3.501, 2.99, 6.025], [4.367, 2.756, 9.058], [4.866, 2.257, 6.515], [0.024, 2.672, 10.673], [2.849, 6.98, 5.668], [6.508, 4.563, 10.706], [3.508, 9.333, 8.348], [3.264, 0.193, 7.454], [6.653, 6.576, 8.005], [2.259, 8.384, 7.886], [7.894, 7.579, 10.889], [10.284, 8.414, 10.622], [0.381, 6.957, 12.774], [6.342, 9.575, 14.258], [0.204, 7.961, 6.373], [2.35, 4.368, 9.677], [7.668, 2.226, 10.591], [6.036, 6.505, 12.398], [7.156, 8.847, 13.069], [0.942, 0.223, 10.859], [8.663, 4.085, 8.999], [6.904, 0.842, 10.17], [3.34, 9.71, 9.924], [8.994, 4.309, 11.655], [5.383, 5.638, 11.205], [1.968, 1.775, 9.242], [10.446, 2.652, 13.303], [9.102, 10.183, 6.578], [2.8, 1.732, 5.242], [9.939, 0.973, 8.807], [10.316, 8.07, 24.331], [5.061, 10.459, 21.094], [8.57, 5.2, 21.041], [6.816, 2.822, 24.333], [1.568, 5.204, 21.074], [1.569, 4.116, 24.705], [3.316, 1.347, 22.944], [6.802, 7.732, 19.054], [10.315, 9.322, 22.747], [3.316, 2.821, 24.331], [5.087, 1.163, 19.377], [10.316, 9.109, 20.668], [10.287, 7.903, 15.025], [8.46, 6.509, 19.345], [8.566, 1.677, 24.758], [3.316, 6.598, 22.946], [6.817, 6.597, 22.945], [8.565, 9.366, 24.705], [8.567, 5.485, 23.233], [10.346, 7.733, 19.121], [10.317, 6.6, 22.942], [1.565, 1.675, 24.756], [1.543, 1.215, 19.343], [6.994, 0.519, 14.554], [4.859, 1.144, 17.198], [10.323, 3.824, 20.589], [3.316, 8.071, 24.332], [5.066, 1.675, 24.757], [5.045, 7.938, 20.837], [8.603, 10.456, 21.075], [10.316, 1.348, 22.945], [10.339, 10.467, 19.122], [6.752, 5.262, 19.186], [5.067, 6.925, 24.757], [5.058, 6.499, 19.356], [6.815, 9.321, 22.749], [10.315, 4.072, 22.751], [8.537, 2.746, 15.088], [6.814, 9.064, 20.631], [8.624, 1.193, 19.333], [6.818, 8.07, 24.332], [1.576, 7.946, 20.895], [8.547, 2.69, 20.725], [5.062, 4.116, 24.706], [8.563, 4.117, 24.707], [3.298, 5.245, 19.141], [6.816, 1.348, 22.945], [5.038, 2.676, 20.74], [8.569, 6.925, 24.758], [5.066, 0.235, 23.232], [8.567, 7.928, 20.836], [1.53, 10.494, 21.07], [3.316, 4.071, 22.747], [3.321, 3.864, 20.6], [6.804, 3.851, 20.591], [1.565, 0.235, 23.23], [5.037, 5.194, 21.083], [5.066, 5.485, 23.233], [5.066, 9.365, 24.706], [8.565, 0.236, 23.232], [6.816, 4.07, 22.749], [6.809, 0.009, 19.209], [3.309, 9.093, 20.642], [1.564, 9.366, 24.703], [1.621, 2.671, 20.773], [10.393, 2.503, 18.934], [3.316, 9.32, 22.748], [10.316, 2.821, 24.333], [1.639, 6.515, 19.413], [1.565, 5.486, 23.233], [1.565, 6.925, 24.757], [1.908, 1.231, 16.918], [6.028, 8.561, 15.465], [3.303, 0.028, 19.207], [3.147, 8.711, 15.864], [3.281, 7.785, 19.026], [4.697, 8.524, 16.931], [3.272, 2.538, 18.795], [10.4, 7.941, 17.008], [3.509, 1.5, 14.712], [1.879, 10.221, 14.751], [8.432, 1.252, 17.281], [7.268, 2.62, 16.751], [10.356, 5.188, 19.107], [6.739, 2.513, 18.865], [8.945, 6.758, 17.225], [1.912, 6.678, 10.735], [3.472, 2.291, 16.684], [10.154, 0.338, 14.696], [1.202, 6.558, 17.244], [8.435, 6.653, 13.438], [10.379, 4.333, 16.786], [4.777, 1.239, 12.962], [8.929, 1.41, 13.805], [1.994, 8.882, 12.112]]}, "structure_after_r2SCAN": {"cell_angstrom": [10.5, 10.5, 30.0], "elements": "O O Si O O O O O O O Si O O O Si Si O O Si Si O O Si Si O O Si O Si Si O Si Si Si Si Si O Si Si O Si O Si O O O O O Si O O O O O O Si O O O O O O O Si O O Si O O O O O Hf O O Hf O O O O O Hf Hf Hf O Hf O O O O Hf O O O Hf O O Hf Hf O O O O O O O Hf O O O Hf Hf Hf O O O O O O O O Hf O O O Hf Hf Hf O Hf O Hf O O Hf O O O O Hf Hf Hf O O O O O O Te O Te O La O Te O O O O Te O O O La Te Te O", "tags": "01011101001011010000100101111100011100000000010100001111011111011111100021121221221111222221221111221121121221112112212122112112122221121122122111111111111111111111111", "positions_angstrom": [[8.918, 8.432, 8.421], [3.013, 0.821, 12.094], [9.775, 1.052, 7.187], [5.728, 0.567, 11.266], [1.3, 4.482, 12.038], [8.174, 3.928, 17.334], [4.837, 8.443, 8.019], [10.209, 5.165, 14.624], [6.283, 1.078, 8.635], [0.777, 1.049, 6.6], [7.365, 7.39, 12.435], [5.702, 6.305, 5.591], [7.995, 10.113, 10.203], [4.962, 6.659, 10.012], [7.134, 6.383, 6.463], [2.395, 10.166, 11.16], [3.78, 4.45, 5.336], [2.109, 9.531, 5.475], [1.842, 8.138, 6.317], [5.511, 2.351, 7.989], [4.537, 9.785, 13.391], [2.535, 3.349, 7.29], [4.111, 5.93, 5.986], [7.946, 3.824, 10.456], [6.579, 3.515, 7.766], [4.821, 6.597, 17.133], [0.542, 1.421, 9.869], [3.918, 5.021, 11.651], [9.925, 6.581, 13.993], [8.756, 8.665, 10.017], [4.159, 5.885, 7.61], [8.142, 3.76, 7.489], [2.794, 3.078, 8.859], [10.44, 3.615, 11.955], [2.394, 5.164, 11.053], [0.938, 7.711, 11.485], [8.94, 2.442, 6.888], [2.239, 0.499, 6.173], [9.228, 8.556, 6.83], [8.087, 7.658, 6.061], [5.133, 6.892, 8.454], [8.111, 5.044, 6.464], [3.501, 2.99, 6.025], [4.367, 2.756, 9.058], [4.866, 2.257, 6.515], [0.02, 2.688, 10.643], [2.849, 6.98, 5.668], [6.497, 4.562, 10.675], [3.508, 9.333, 8.348], [3.264, 0.193, 7.454], [6.653, 6.576, 8.005], [2.259, 8.384, 7.886], [7.862, 7.606, 10.886], [10.271, 8.394, 10.594], [0.361, 6.919, 12.716], [6.008, 9.499, 14.129], [0.204, 7.961, 6.373], [2.345, 4.374, 9.658], [7.658, 2.226, 10.596], [6.023, 6.472, 12.395], [7.026, 8.835, 13.068], [0.899, 0.192, 10.819], [8.663, 4.085, 8.999], [6.896, 0.836, 10.18], [3.314, 9.69, 9.916], [8.983, 4.318, 11.639], [5.372, 5.626, 11.193], [1.965, 1.777, 9.234], [10.437, 2.633, 13.24], [9.102, 10.183, 6.578], [2.8, 1.732, 5.242], [9.939, 0.973, 8.807], [10.178, 7.842, 24.247], [4.914, 10.233, 21.009], [8.438, 4.981, 20.936], [6.678, 2.595, 24.249], [1.435, 4.978, 20.987], [1.431, 3.888, 24.621], [3.178, 1.119, 22.86], [6.685, 7.558, 18.958], [10.176, 9.094, 22.663], [3.178, 2.593, 24.247], [4.932, 0.966, 19.319], [10.188, 8.896, 20.598], [10.326, 7.813, 14.994], [8.323, 6.308, 19.249], [8.428, 1.449, 24.674], [3.178, 6.37, 22.862], [6.679, 6.369, 22.861], [8.426, 9.138, 24.621], [8.428, 5.257, 23.149], [10.223, 7.528, 19.054], [10.179, 6.372, 22.858], [1.427, 1.447, 24.672], [1.418, 1.015, 19.249], [6.414, 0.584, 14.247], [4.749, 0.98, 17.143], [10.184, 3.607, 20.499], [3.178, 7.843, 24.249], [4.928, 1.447, 24.673], [4.919, 7.721, 20.751], [8.48, 10.235, 20.983], [10.177, 1.121, 22.861], [10.206, 10.246, 19.028], [6.607, 5.081, 19.112], [4.928, 6.697, 24.673], [4.92, 6.304, 19.278], [6.677, 9.093, 22.665], [10.177, 3.844, 22.667], [8.58, 2.625, 15.129], [6.686, 8.864, 20.548], [8.524, 0.963, 19.239], [6.679, 7.842, 24.248], [1.441, 7.719, 20.836], [8.386, 2.471, 20.598], [4.924, 3.888, 24.622], [8.424, 3.889, 24.623], [3.174, 5.038, 19.058], [6.678, 1.12, 22.862], [4.92, 2.46, 20.695], [8.43, 6.697, 24.674], [4.928, 0.007, 23.148], [8.435, 7.704, 20.749], [1.394, 10.272, 20.973], [3.178, 3.843, 22.664], [3.188, 3.648, 20.524], [6.659, 3.664, 20.518], [1.427, 0.008, 23.146], [4.898, 4.983, 20.994], [4.928, 5.258, 23.149], [4.927, 9.137, 24.622], [8.426, 0.008, 23.148], [6.678, 3.842, 22.666], [6.677, -0.15, 19.16], [3.17, 8.885, 20.568], [1.426, 9.138, 24.62], [1.475, 2.453, 20.696], [10.26, 2.284, 18.847], [3.178, 9.092, 22.664], [10.178, 2.593, 24.249], [1.511, 6.303, 19.355], [1.427, 5.258, 23.149], [1.427, 6.697, 24.674], [1.801, 1.062, 16.876], [5.85, 8.573, 15.423], [3.172, -0.187, 19.122], [3.046, 8.564, 15.87], [3.139, 7.59, 18.956], [4.585, 8.418, 16.926], [3.159, 2.329, 18.767], [10.317, 7.797, 16.981], [3.451, 1.339, 14.737], [1.9, 10.027, 14.625], [8.181, 1.056, 17.2], [7.104, 2.518, 16.783], [10.25, 4.985, 19.026], [6.524, 2.384, 18.735], [8.866, 6.602, 17.12], [1.919, 6.677, 10.705], [3.355, 2.114, 16.625], [10.186, 0.278, 14.533], [1.099, 6.405, 17.176], [8.415, 6.697, 13.413], [10.256, 4.215, 16.677], [4.781, 1.176, 12.972], [8.996, 1.44, 13.762], [1.958, 8.875, 12.084]]}, "run_times": ["melt and quench of 2 cells with the learned potential PET-MAD, 64 runs (167 atoms): 2,096 to 5,328 s each on 4 vCPUs (AMD EPYC, Intel Xeon).", "r²SCAN relaxation, 128 runs (167 atoms): 142 to 1,165 s each on 16 vCPUs (AMD EPYC, Intel Xeon).", "HSE06 single point, 4 runs (167 atoms): 651 to 1,505 s each on 16 vCPUs (AMD EPYC, Intel Xeon)."]}